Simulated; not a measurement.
{"series": "On fluorinated β-Ga₂O₃(010), with 11.6 F per nm², a reagent hands one Cl to one Ga atom that has 1 already, and leaves with one of the surface's halogen atoms", "what_changes": "the reagent", "about": "These values are gathered from the members' own records, and the series may have further members that aren't given here. A pair of members is compared in the methods that have both. The methods disagree on it if two put it in opposite orders, each by more than any stated margin, and it's otherwise too close to tell if one is within that margin. Signs are counted likewise. A percentage is null where the mean size is within the margin. Agreement between methods doesn't show that they're right.", "quantities": [{"quantity": "the saddle's energy from the gas, in eV", "methods_and_checks": ["A model of a step in thermal atomic layer etching. Materials and reagents are varied systematically, so this pair needn't be a known or workable etch. A star marks what is bound to the surface. Each gas is the one written molecule, though some would condense or form dimers, as those of Al and Ga do strongly. Plane-wave PAW DFT on slabs in the DFT code, with no zero-point terms. A learned potential proposed the structures, r²SCAN+rVV10 converged them, and any other method is a single point on those. This sort missed our check against the temperatures at which chlorosilanes begin to exchange Cl for F on fluoride powders, which tests only an order. Over 14 cases, the path's highest point over the free reagent in r²SCAN+rVV10 put 16 of 22 like pairs (73%) in the measured order, where the mark was 75% and chance gives 50%. No other reagent or sort of surface was tested. Si(CH₃)₄, which doesn't react, lay above SiCl₄ on 5 of the 5 fluorides that have both values, where the mark was 5 of 6. No single step's measured barrier was found. RPBE has no dispersion term, so can put a state that dispersion binds, as it does a large adsorbed molecule, far too high. The methods' agreement is therefore also counted without it. A search with twice the effort and another seed led DFT to a highest saddle or a product over 0.1 eV lower in 8 of 28 repeated cases (by up to 1.19 eV), and to another sort of outcome in 3. On bare oxides alone, it found a lower one in 4 of 7. "], "members": [{"member": "AlCl(CH₃)₂", "note": "F* + AlCl(CH₃)₂ → Cl* + AlF(CH₃)₂. Al goes to a terminal F that isn't bonded to that Ga atom. The Al–F bond is already made at the path's start, and its forming may have a barrier. In r²SCAN+rVV10 this path's own products lie 1.1 eV above the saddle. Other bonds have also changed by the path's end. Once the gas had left, the ligand moved to another atom. It's on the prepared surface, which can rebuild to a lower form. Its own record lists a doubt.", "r²SCAN+rVV10": -1.67, "HSE06-D3(BJ)": -1.53, "rev-vdW-DF2": -1.3, "RPBE": -0.02, "ωB97M-V": -1.67}, {"member": "BCl₃", "note": "F* + BCl₃ → Cl* + BFCl₂. B goes to a terminal F that isn't bonded to that Ga atom. Once the gas had left, the ligand moved to another atom. It's on the prepared surface, which can rebuild to a lower form. No saddle was found on its path, and the barrier is unknown."}, {"member": "SiCl₄", "note": "No reliable value was found."}, {"member": "TiCl₄", "note": "F* + TiCl₄ → Cl* + TiFCl₃. Ti goes to a terminal F that isn't bonded to that Ga atom. The Ti–F bond is already made at the path's start, and its forming may have a barrier. Once the gas had left, the ligand moved to another atom. It's on the prepared surface, which can rebuild to a lower form.", "r²SCAN+rVV10": -0.63, "HSE06-D3(BJ)": -0.53, "rev-vdW-DF2": -0.26, "RPBE": 1.27, "ωB97M-V": -0.63}], "agreement": {"margin": 0.03, "all methods but RPBE": {"on_each_member's_sign": {"agree": 2, "disagree": 0}, "on_each_pair's_order": {"agree": 1, "disagree": 0}}, "all methods": {"on_each_member's_sign": {"agree": 0, "disagree": 1, "too_close_to_tell": 1}, "on_each_pair's_order": {"agree": 1, "disagree": 0}}, "HSE06-D3(BJ) against r²SCAN+rVV10": {"on_each_member's_sign": {"agree": 2, "disagree": 0}, "on_each_pair's_order": {"agree": 1, "disagree": 0}, "mean_difference": 0.12, "mean_absolute_difference_as_percent_of_the_mean_size": 10.4, "mean_absolute_difference_in_changes_between_members_as_percent_of_their_mean_size": 3.8}, "rev-vdW-DF2 against r²SCAN+rVV10": {"on_each_member's_sign": {"agree": 2, "disagree": 0}, "on_each_pair's_order": {"agree": 1, "disagree": 0}, "mean_difference": 0.37, "mean_absolute_difference_as_percent_of_the_mean_size": 32.2, "mean_absolute_difference_in_changes_between_members_as_percent_of_their_mean_size": 0.0}, "ωB97M-V against r²SCAN+rVV10": {"on_each_member's_sign": {"agree": 2, "disagree": 0}, "on_each_pair's_order": {"agree": 1, "disagree": 0}, "mean_difference": 0.0, "mean_absolute_difference_as_percent_of_the_mean_size": 0.0, "mean_absolute_difference_in_changes_between_members_as_percent_of_their_mean_size": 0.0}, "RPBE against r²SCAN+rVV10": {"on_each_member's_sign": {"agree": 0, "disagree": 1, "too_close_to_tell": 1}, "on_each_pair's_order": {"agree": 1, "disagree": 0}, "mean_difference": 1.77, "mean_absolute_difference_as_percent_of_the_mean_size": 154.3, "mean_absolute_difference_in_changes_between_members_as_percent_of_their_mean_size": 24.0}}}, {"quantity": "the reaction energy, in eV", "methods_and_checks": ["A model of a step in thermal atomic layer etching. Materials and reagents are varied systematically, so this pair needn't be a known or workable etch. A star marks what is bound to the surface. Each gas is the one written molecule, though some would condense or form dimers, as those of Al and Ga do strongly. Plane-wave PAW DFT on slabs in the DFT code, with no zero-point terms. A learned potential proposed the structures, r²SCAN+rVV10 converged them, and any other method is a single point on those. This sort missed our check against the temperatures at which chlorosilanes begin to exchange Cl for F on fluoride powders, which tests only an order. Over 14 cases, the path's highest point over the free reagent in r²SCAN+rVV10 put 16 of 22 like pairs (73%) in the measured order, where the mark was 75% and chance gives 50%. No other reagent or sort of surface was tested. Si(CH₃)₄, which doesn't react, lay above SiCl₄ on 5 of the 5 fluorides that have both values, where the mark was 5 of 6. No single step's measured barrier was found. RPBE has no dispersion term, so can put a state that dispersion binds, as it does a large adsorbed molecule, far too high. The methods' agreement is therefore also counted without it. A search with twice the effort and another seed led DFT to a highest saddle or a product over 0.1 eV lower in 8 of 28 repeated cases (by up to 1.19 eV), and to another sort of outcome in 3. On bare oxides alone, it found a lower one in 4 of 7. "], "members": [{"member": "AlCl(CH₃)₂", "note": "F* + AlCl(CH₃)₂ → Cl* + AlF(CH₃)₂. Once the gas had left, the ligand moved to another atom. A first search with the ligand held on the reacting atom put it 0.3 eV higher in r²SCAN+rVV10. It's on the prepared surface, which can rebuild to a lower form. Its own record lists a doubt.", "r²SCAN+rVV10": -0.54, "HSE06-D3(BJ)": -0.59, "rev-vdW-DF2": -0.57, "RPBE": -0.4, "ωB97M-V": -0.59}, {"member": "BCl₃", "note": "F* + BCl₃ → Cl* + BFCl₂. Once the gas had left, the ligand moved to another atom. A first search with the ligand held on the reacting atom put it 0.3 eV higher in r²SCAN+rVV10. It's on the prepared surface, which can rebuild to a lower form.", "r²SCAN+rVV10": -0.93, "HSE06-D3(BJ)": -0.99, "rev-vdW-DF2": -0.88, "RPBE": -0.73, "ωB97M-V": -0.99}, {"member": "SiCl₄", "note": "F* + SiCl₄ → Cl* + SiFCl₃. It's on the prepared surface, which can rebuild to a lower form. Its own record lists a doubt. ", "r²SCAN+rVV10": -0.54, "HSE06-D3(BJ)": -0.6, "rev-vdW-DF2": -0.53, "RPBE": -0.37, "ωB97M-V": -0.54}, {"member": "TiCl₄", "note": "F* + TiCl₄ → Cl* + TiFCl₃. Once the gas had left, the ligand moved to another atom. A first search with the ligand held on the reacting atom put it 0.3 eV higher in r²SCAN+rVV10. It's on the prepared surface, which can rebuild to a lower form.", "r²SCAN+rVV10": -0.54, "HSE06-D3(BJ)": -0.59, "rev-vdW-DF2": -0.54, "RPBE": -0.44, "ωB97M-V": -0.61}], "agreement": {"margin": 0.03, "all methods but RPBE": {"on_each_member's_sign": {"agree": 4, "disagree": 0}, "on_each_pair's_order": {"agree": 3, "disagree": 0, "too_close_to_tell": 3}}, "all methods": {"on_each_member's_sign": {"agree": 4, "disagree": 0}, "on_each_pair's_order": {"agree": 3, "disagree": 0, "too_close_to_tell": 3}}, "HSE06-D3(BJ) against r²SCAN+rVV10": {"on_each_member's_sign": {"agree": 4, "disagree": 0}, "on_each_pair's_order": {"agree": 3, "disagree": 0, "too_close_to_tell": 3}, "mean_difference": -0.055, "mean_absolute_difference_as_percent_of_the_mean_size": 8.6, "mean_absolute_difference_in_changes_between_members_as_percent_of_their_mean_size": 3.4}, "rev-vdW-DF2 against r²SCAN+rVV10": {"on_each_member's_sign": {"agree": 4, "disagree": 0}, "on_each_pair's_order": {"agree": 3, "disagree": 0, "too_close_to_tell": 3}, "mean_difference": 0.0075, "mean_absolute_difference_as_percent_of_the_mean_size": 3.5, "mean_absolute_difference_in_changes_between_members_as_percent_of_their_mean_size": 21.4}, "ωB97M-V against r²SCAN+rVV10": {"on_each_member's_sign": {"agree": 4, "disagree": 0}, "on_each_pair's_order": {"agree": 3, "disagree": 0, "too_close_to_tell": 3}, "mean_difference": -0.045, "mean_absolute_difference_as_percent_of_the_mean_size": 7.1, "mean_absolute_difference_in_changes_between_members_as_percent_of_their_mean_size": 18.8}, "RPBE against r²SCAN+rVV10": {"on_each_member's_sign": {"agree": 4, "disagree": 0}, "on_each_pair's_order": {"agree": 3, "disagree": 0, "too_close_to_tell": 3}, "mean_difference": 0.153, "mean_absolute_difference_as_percent_of_the_mean_size": 23.9, "mean_absolute_difference_in_changes_between_members_as_percent_of_their_mean_size": 28.2}}}]}